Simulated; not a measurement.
{"formula": "Li2Th2As3O", "space_group": "P4/nmm", "property": "band gap", "method": {"name": "HSE06, without phonons or spin–orbit coupling, but for the values that name the coupling", "program": "dft", "known_error": "In our tests HSE06 closed several narrow gaps, of up to 0.3 eV, and an optical one of 0.75 eV. A zero can also be false where the real crystal has a lower symmetry."}, "notes": ["The calculation keeps the crystal's symmetry, so it could miss a gap that needs orbitals or charges to order, or atoms to pair."], "structure": {"origin_choice": 2, "cell": {"a": 4.017, "c": 19.262}, "sites": [["Li", "4f", 0.75, 0.25, 0.2708], ["Th", "2c", 0.25, 0.25, 0.1176], ["Th", "2c", 0.25, 0.25, 0.5689], ["As", "2a", 0.75, 0.25, 0], ["As", "2c", 0.25, 0.25, 0.3554], ["As", "2c", 0.25, 0.25, 0.8184], ["O", "2b", 0.75, 0.25, 0.5]], "relaxed_in": "r²SCAN", "starting_structure": "a calculated one, made by putting other elements into a structure from the Materials Project or the Crystallography Open Database and relaxing it with the learned potential PET-OMat"}, "values": {"band_gap_eV": 0.0, "band_gap_with_spin_orbit_eV": 0.0}, "ground_state": {"method": "r²SCAN", "program": "dft", "energy_above_hull_meV_per_atom": 36, "band_gap_eV": 0.0, "band_gap_with_spin_orbit_eV": 0.0, "magnetic_order": "none"}, "notes_on_the_results": {"notes": ["When HSE06 is made self-consistent with spin–orbit coupling, there is still no gap."]}, "run_times": {"this_property": ["HSE06 single point with band energies (16 atoms, 50 k-points, bands at 6 k-points): 37 s on 16 vCPUs (AMD EPYC).", "r²SCAN+SOC single point with band energies (16 atoms, 98 k-points, with a search for the band edges over many further k-points): 21 s on 16 vCPUs (AMD EPYC).", "HSE06+SOC single point with band energies (16 atoms, 50 k-points, bands at 4 k-points): 5.8 min on 32 vCPUs (Intel Xeon).", "Together these used 3.3 vCPU-hours."]}}